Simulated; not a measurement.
{"fragment": "CH3C(O)2CHC(CH2)O", "formula": "C5H6O3", "face": "Mo(111)", "about": "Part of a network of reactions for the thermal atomic layer deposition of Mo on itself. The slab was cut from the crystal at rev-vdW-DF2's lattice (a = 3.149 Å), and is 9.7 Å thick, with its lowest 50% of atoms held. In rev-vdW-DF2 its surface energy is 8% above that of the lowest face that was tried, (110). In rev-vdW-DF2's tests of this slab with Cl, CO and an adatom, a finer k-mesh than the energies' moved an energy of adsorption by up to 0.03 eV (1.5%), a wider cell (where the site was the same) by 0.010 eV (0.6%), and more held layers by 0.06 eV (3.7%), where the percentages are of those energies' mean size.", "method": "Plane-wave PAW DFT. rev-vdW-DF2 made the structures and vibrations, from starts that learned potentials proposed, and r²SCAN+rVV10, optB88-vdW and RPBE are single points on those structures. optB88-vdW is close kin to rev-vdW-DF2, so their agreement shows little, and RPBE has no dispersion, so it binds large fragments too weakly. A star marks what is adsorbed. Each fragment is alone in its cell on a clean face, where a film that grows is crowded and rough. Energies are electronic, with no zero-point energy unless they say so. The slab is Mo84, with its lowest 42 atoms held, in a cell of 1.20 nm² by 27.5 Å, with a dipole correction. Its k-mesh is 2×2 shifted for structures and 3×3 shifted for energies, which are extrapolated from a Gaussian smearing of 0.2 eV. Each energy had a search for lower electronic states. rev-vdW-DF2's also tested for a magnet, and the other methods have spin only where it found one. Free molecules and solids were relaxed in rev-vdW-DF2 too, in cells and meshes of their own, and each method has one cutoff for them and the slab. Atoms count as bonded within 1.22 times the sum of their covalent radii plus 0.1 Å, and hollows of different stacking aren't told apart. Wavenumbers are with the slab held still, so by the reduced mass the stretch of a bond to one of its atoms is too low, by up to about half where that atom is much the lighter.", "search": "The learned potential PET-MAD relaxed 112 starts, which were made by docking it at random sites. It then tried 96 changes to the lowest. Another learned potential relaxed 144 more starts. DFT relaxed 5 of the proposed structures.", "known_errors": ["Against 9 binding energies of H, O and small molecules on Ru, Rh and Ir, derived from measurements, the mean absolute error was 0.33 eV (29% of the mean size) in rev-vdW-DF2, 0.49 (43%) in r²SCAN+rVV10, 0.33 (29%) in optB88-vdW and 0.29 (25%) in RPBE. In rev-vdW-DF2, all of them were too strong. RPBE's error is mostly that of NH₃ and two alkanes, which it binds too weakly or not at all. In rev-vdW-DF2, 7 differences between them of over 0.2 eV (0.61 on average) were 25% off, and 100% had the right sign. So rev-vdW-DF2 missed our pass mark (0.2 eV and 25%, with differences under 50% off and 85% right in sign). Trends between faces are barely tested. No measured case had a halogen, a precursor or a large ligand, or was on Mo or a compound.", "A random 75 early fragments were searched again, about three times as hard and from another seed. In rev-vdW-DF2 that found a state over 0.1 eV lower (3% of a mean formation energy) in 6 of them, by at most 0.8 eV. The larger ones among them had had about 50 to 65 starts on PET-MAD, where later ones have 112."], "first_starts_that_became_something_else_on_PET-MAD": {"CH3C(O)CHC(CH2)O* + O*": 20, "cyclo[C(O)CH(C(CH3)(O)2)CH2]*": 3, "CH3C(O)OC(CH)(CH2)O*": 1, "cyclo[C(CH3)(O)CHC(O)CH2O]*": 1, "others": 2}, "formation_energy_eV": {"reaction": "5 CH4(g) + 3 H2O(g) → CH3C(O)2CHC(CH2)O* + 10 H2(g)", "rev-vdW-DF2": 1.89, "r²SCAN+rVV10": 2.24, "optB88-vdW": 1.67, "RPBE": 4.68, "range": "3.01 eV, 115% of their mean size (0.57 eV without RPBE)", "signs": "agree"}, "in_rev-vdW-DF2": {"bonded": "C to 1 Mo (×3); O to 2 Mo (×2); O to 1 Mo", "bonds_to_the_slab_Å": {"C1–Mo(s)": [2.31], "C4–Mo(s)": [2.38], "O5–Mo(s)": [2.16, 2.25], "C6–Mo(s)": [2.46], "O13–Mo(s)": [1.93], "O14–Mo(s)": [2.07, 2.14]}, "own_bonds_Å": {"C1–C4": 1.43, "C4–O5": 1.38, "C4–C6": 1.42, "C6–C8": 1.53, "C8–C9": 1.53, "C8–O13": 1.4, "C8–O14": 1.45}, "bader_charge_e": -2.17, "bader_charges_e": {"C1": -0.23, "C4": 0.42, "O5": -1.12, "C6": -0.18, "C8": 0.96, "C9": 0.04, "O13": -1.07, "O14": -1.08}, "work_function_eV": {"clean": 4.27, "with_it": 4.13}, "d_band_centre_of_the_bonded_atoms_when_clean_eV": -0.14, "largest_move_of_a_slab_atom_Å": 0.19, "wavenumbers_cm-1": "107 163 171 190 199 247 268 294 324 359 369 394 459 530 548 588 593 633 681 746 759 802 855 893 922 989 1048 1082 1130 1211 1267 1343 1395 1426 1429 1439 2950 2989 3000 3031 3034 3077", "poses_and_their_eV_above_it_on_the_structures_mesh": [["C to 1 Mo (×3); O to 2 Mo (×2); O to 1 Mo", 0.0], ["C to 2 Mo; C to 1 Mo (×2); O to 1 Mo (×2); O to 2 Mo", 0.01], ["C to 2 Mo (×3); O to 1 Mo; O to 2 Mo; O to 3 Mo", 0.25], ["C to 2 Mo (×3); O to 1 Mo; H to 1 Mo; C to 1 Mo; O to 2 Mo (×2)", 0.27], ["C to 1 Mo; C to 2 Mo (×2); O to 2 Mo (×3)", 0.36]], "structure_Å": "C1 0.00 0.00 2.03; H2 0.30 -0.76 2.76; H3 0.68 0.85 1.95; C4 -1.40 0.21 1.84; O5 -1.84 1.42 1.35; C6 -2.26 -0.91 1.89; H7 -1.86 -1.75 2.49; C8 -3.77 -0.83 2.11; C9 -4.07 -0.42 3.55; H10 -3.68 0.59 3.74; H11 -5.16 -0.42 3.70; H12 -3.61 -1.13 4.25; O13 -4.33 -2.10 1.86; O14 -4.47 0.12 1.26; Mo(s) -0.55 -1.23 0.15; Mo(s) -1.28 1.19 -0.72; Mo(s) -3.70 1.64 0.10; Mo(s) -4.67 -2.81 0.10; Mo(s) -5.44 -0.28 -0.60"}, "run_times": ["a search for a fragment's poses with the learned potential PET-MAD (98 atoms): 979 s on 16 vCPUs (Intel Xeon).", "relaxations with a learned potential, and not DFT (98 atoms): 25 s on one shared H100.", "rev-vdW-DF2 relaxation of a slab, 6 runs (84 to 98 atoms): 71 to 535 s each on 16 vCPUs (AMD EPYC, Intel Xeon).", "rev-vdW-DF2 single point on a slab, with a search for lower electronic states, 4 runs (84 to 98 atoms): 73 to 826 s each on 16 vCPUs (AMD EPYC, Intel Xeon).", "r²SCAN+rVV10 single point on a slab, with a search for lower electronic states, 2 runs (84 to 98 atoms): 220 to 473 s each on 16 vCPUs (AMD EPYC, Intel Xeon).", "optB88-vdW single point on a slab, with a search for lower electronic states, 2 runs (84 to 98 atoms): 70 to 105 s each on 16 vCPUs (AMD EPYC).", "RPBE single point on a slab, with a search for lower electronic states, 2 runs (84 to 98 atoms): 80 to 260 s each on 16 vCPUs (AMD EPYC, Intel Xeon).", "rev-vdW-DF2 force constants of an adsorbate by finite differences in the DFT code, 3 runs (98 atoms): 1,410 to 3,660 s each on 16 vCPUs (Intel Xeon)."]}